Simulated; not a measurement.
{"material": "amorphous Er₀.₆Si₀.₄O₁.₇ on Si", "family": "amorphous insulators on silicon, germanium and other cubic channels", "design": {"channel": "Si", "host": "Er", "guest": "Si", "share": 0.4, "nitrogen": 0}, "what": "one periodic stack of amorphous Er₀.₆Si₀.₄O₁.₇ and Si(001), with two interfaces", "formula": "Er26O89Si105", "method": "A stack is periodic, with two abrupt interfaces on Si(001), and has no native oxide, interlayer, hydrogen or fixed charge. The insulator has just enough extra anions to take the electrons of the faces' cut bonds. The insulator was melted and quenched between the faces by the learned potential PET-MAD, with every mass set to 25 u, under restraints that keep the channel whole, its back bonds free of anions, the anions apart and the film unpolarised. Then r²SCAN relaxed it for up to about eight steps at one k-point, with the channel's inner planes held, and lined up the two sides by the potentials at their atoms. The insulator's edges are medians over 6 cells of the glass alone, which PET-MAD quenched and r²SCAN relaxed. They are from PBE0 with 1/ε∞ of exact exchange, in one snapshot of PET-MAD's zero-point and 300 K vibrations. The channel's edges are HSE06's at r²SCAN's lattice, with the valence edge raised as spin–orbit coupling raises r²SCAN's. The code is our DFT code, but for the channel's lattice and spin–orbit shift and the glass's ε∞, which are VASP's.", "check_against_measurements": {"summary": "This method failed its check, against internal photoemission from one group on 12 channels and photoemission from seven groups on silicon. Between channels, a change in the insulator's conduction edge over the channel's valence edge was 0.68 eV off (root mean square), where 0.5 was allowed and predicting no change gives 0.70. A change of insulator was 0.69 eV off for electrons, against 0.64, and 0.87 for holes, against 0.92. Without silica, both were about twice as far off as predicting no change. Against internal photoemission, the conduction edges of insulators other than silica lay 0.5 eV too low on silicon, on average, and 0.5 eV too high on germanium. Barriers for holes were 0.7 eV too high on average, and Al₂O₃'s and HfO₂'s on silicon 0.9 to 2.3 eV too high. Nine of the alloy channels weren't compared, SiGe among them. The channel's gap, which the barrier for electrons subtracts, is unchecked, as are the density, the permittivity and the bonds.", "properties": {}}, "known_limit": "Where our DFT code holds a lanthanide's 4f shell in the core, it uses pslibrary's PAW files with an added f projector. That projector was set by agreement with VASP, so a repeat in VASP isn't wholly independent.", "caveats": ["The potential feels no long-range field, and it sets where the ions near the interface end up, and so the interface's dipole. Melting eight pairs again in r²SCAN moved their mean barriers by up to 0.7 eV, and the standard errors leave that out.", "A stack has a gap if r²SCAN gives it over 0.3 eV at its one k-point. The others are averaged in, and the mean is unsound if they are the majority.", "The learned potential treated Er as Y. DFT has Er with its 4f shell in the core, so the edges leave out any 4f levels.", "By our own rule, a cell is partly crystallised if its cations' strongest Bragg peak is over half a perfect crystal's. Glassy ones have 0.15 to 0.4 of it, and some lie between.", "The hybrid's gaps of these glasses can miss those of real films by about 2 eV either way. Silica's is 9.9 eV against a measured 8.9 (Afanas'ev and Stesmans, 2000)."], "this_stack": {"electron_barrier_ev": 2.188, "hole_barrier_ev": 3.545, "r2scan_gap_at_one_k_point_ev": 0.994}, "mean_of_all_stacks": {"electron_barrier_ev": 2.147, "hole_barrier_ev": 3.586, "percent_with_a_gap": 100.0}, "partly_crystallised": false, "strongest_bragg_peak_of_the_cations": 0.22, "mean_atom_of_the_channel_faces": {"bonds_to_insulator_anions": 2.0, "bonds_to_insulator_cations": 0.0, "bonds_along_the_face": 0.0, "share_with_under_four_bonds": 0.0}, "largest_force_left_ev_angstrom": 0.473, "quench_ps": 13.8, "structure_from_learned_potential": {"lattice_angstrom": [[10.88, 0.0, 0.0], [0.0, 10.88, 0.0], [0.0, 0.0, 30.998]], "sites_fractional": [["Si", 0.0203, 0.0178, 0.4432], ["Si", 0.2208, 0.2329, 0.4418], ["Si", 0.9889, 0.4657, 0.443], ["Si", 0.2666, 0.7687, 0.441], ["Si", 0.4904, 0.965, 0.4443], ["Si", 0.7879, 0.2529, 0.4436], ["Si", 0.5198, 0.522, 0.4397], ["Si", 0.7251, 0.7303, 0.4403], ["Si", 0.1237, 0.3698, 0.3933], ["Si", 0.3776, 0.121, 0.4033], ["Si", 0.1313, 0.8819, 0.3974], ["Si", 0.3755, 0.626, 0.3951], ["Si", 0.6367, 0.3719, 0.4014], ["Si", 0.8836, 0.1211, 0.3944], ["Si", 0.6249, 0.871, 0.3939], ["Si", 0.8767, 0.6178, 0.4005], ["Si", 0.9995, 0.2483, 0.3494], ["Si", 0.255, 0.0044, 0.3527], ["Si", 0.001, 0.7503, 0.3548], ["Si", 0.2502, 0.5001, 0.3516], ["Si", 0.5024, 0.25, 0.3563], ["Si", 0.7511, 0.0, 0.3517], ["Si", 0.4983, 0.7493, 0.3501], ["Si", 0.7514, 0.4979, 0.3531], ["Si", 0.125, 0.125, 0.3071], ["Si", 0.375, 0.375, 0.3071], ["Si", 0.125, 0.625, 0.3071], ["Si", 0.375, 0.875, 0.3071], ["Si", 0.625, 0.125, 0.3071], ["Si", 0.875, 0.375, 0.3071], ["Si", 0.625, 0.625, 0.3071], ["Si", 0.875, 0.875, 0.3071], ["Si", 0.0, 0.0, 0.2632], ["Si", 0.25, 0.25, 0.2632], ["Si", 0.0, 0.5, 0.2632], ["Si", 0.25, 0.75, 0.2632], ["Si", 0.5, 0.0, 0.2632], ["Si", 0.75, 0.25, 0.2632], ["Si", 0.5, 0.5, 0.2632], ["Si", 0.75, 0.75, 0.2632], ["Si", 0.125, 0.375, 0.2194], ["Si", 0.375, 0.125, 0.2194], ["Si", 0.125, 0.875, 0.2194], ["Si", 0.375, 0.625, 0.2194], ["Si", 0.625, 0.375, 0.2194], ["Si", 0.875, 0.125, 0.2194], ["Si", 0.625, 0.875, 0.2194], ["Si", 0.875, 0.625, 0.2194], ["Si", 0.0, 0.25, 0.1755], ["Si", 0.25, 0.0, 0.1755], ["Si", 0.0, 0.75, 0.1755], ["Si", 0.25, 0.5, 0.1755], ["Si", 0.5, 0.25, 0.1755], ["Si", 0.75, 0.0, 0.1755], ["Si", 0.5, 0.75, 0.1755], ["Si", 0.75, 0.5, 0.1755], ["Si", 0.125, 0.125, 0.1316], ["Si", 0.375, 0.375, 0.1316], ["Si", 0.125, 0.625, 0.1316], ["Si", 0.375, 0.875, 0.1316], ["Si", 0.625, 0.125, 0.1316], ["Si", 0.875, 0.375, 0.1316], ["Si", 0.625, 0.625, 0.1316], ["Si", 0.875, 0.875, 0.1316], ["Si", 0.9964, 0.0019, 0.0864], ["Si", 0.2532, 0.2484, 0.0889], ["Si", 0.9958, 0.4979, 0.0871], ["Si", 0.2482, 0.7547, 0.086], ["Si", 0.5012, 0.9975, 0.0879], ["Si", 0.753, 0.2522, 0.0879], ["Si", 0.4908, 0.5094, 0.088], ["Si", 0.7533, 0.7473, 0.0862], ["Si", 0.1322, 0.377, 0.0463], ["Si", 0.372, 0.1189, 0.0449], ["Si", 0.1156, 0.8747, 0.0414], ["Si", 0.3802, 0.6424, 0.0396], ["Si", 0.616, 0.3759, 0.0496], ["Si", 0.8833, 0.1376, 0.0412], ["Si", 0.6354, 0.8841, 0.0434], ["Si", 0.8642, 0.6096, 0.04], ["Si", 0.044, 0.2311, 1.0], ["Si", 0.2358, 0.0099, 0.9994], ["Si", 0.0072, 0.7236, 0.0003], ["Si", 0.2271, 0.5286, 0.0039], ["Si", 0.5077, 0.2425, 0.0059], ["Si", 0.7349, 0.0371, 0.0002], ["Si", 0.5356, 0.7506, 0.9951], ["Si", 0.7003, 0.5041, 0.998], ["O", 0.6461, 0.8735, 0.5661], ["O", 0.8503, 0.0019, 0.6651], ["O", 0.5058, 0.1744, 0.7047], ["Si", 0.1761, 0.0535, 0.6167], ["O", 0.2525, 0.575, 0.8063], ["Si", 0.944, 0.3754, 0.9164], ["O", 0.9755, 0.1351, 0.7274], ["O", 0.0039, 0.9005, 0.7198], ["Si", 0.0128, 0.8091, 0.5997], ["O", 0.4006, 0.0449, 0.8899], ["Si", 0.3031, 0.7131, 0.6895], ["O", 0.7118, 0.1195, 0.5731], ["O", 0.9508, 0.0517, 0.8529], ["O", 0.0056, 0.6685, 0.8755], ["O", 0.5121, 0.7456, 0.8137], ["O", 0.4463, 0.4721, 0.4801], ["O", 0.9623, 0.9522, 0.4852], ["Si", 0.257, 0.0525, 0.7861], ["O", 0.5226, 0.2419, 0.5928], ["Er", 0.7714, 0.9885, 0.518], ["Si", 0.8376, 0.4668, 0.571], ["Si", 0.8629, 0.6936, 0.7884], ["Er", 0.573, 0.0299, 0.9236], ["Er", 0.1387, 0.2834, 0.7164], ["O", 0.6193, 0.495, 0.7848], ["O", 0.5879, 0.2404, 0.899], ["O", 0.1589, 0.9427, 0.7959], ["O", 0.3208, 0.0741, 0.6304], ["Er", 0.5044, 0.3443, 0.742], ["Er", 0.7968, 0.4347, 0.6825], ["O", 0.8414, 0.5821, 0.5391], ["O", 0.0841, 0.6939, 0.5751], ["O", 0.5868, 0.9828, 0.6487], ["O", 0.8488, 0.5126, 0.6215], ["O", 0.0329, 0.3703, 0.8752], ["Si", 0.6819, 0.3533, 0.907], ["O", 0.1212, 0.6294, 0.9929], ["O", 0.7658, 0.0772, 0.778], ["O", 0.4318, 0.6382, 0.6994], ["O", 0.0913, 0.0741, 0.6601], ["O", 0.4432, 0.3214, 0.9679], ["Er", 0.106, 0.1613, 0.876], ["O", 0.1316, 0.9082, 0.6043], ["O", 0.3408, 0.811, 0.881], ["O", 0.9491, 0.7539, 0.9522], ["O", 0.6556, 0.9457, 0.8689], ["O", 0.7601, 0.1646, 0.4833], ["Si", 0.6736, 0.2553, 0.591], ["Er", 0.0571, 0.5267, 0.8287], ["O", 0.793, 0.6801, 0.7426], ["O", 0.1931, 0.7132, 0.482], ["Si", 0.2741, 0.4408, 0.7819], ["O", 0.9518, 0.7641, 0.6446], ["O", 0.3896, 0.9817, 0.7923], ["Si", 0.9793, 0.0236, 0.6909], ["O", 0.1818, 0.3408, 0.6526], ["O", 0.6695, 0.4602, 0.8689], ["O", 0.903, 0.8554, 0.5687], ["Er", 0.0352, 0.6969, 0.7083], ["O", 0.3894, 0.3719, 0.8045], ["O", 0.2418, 0.7488, 0.7351], ["Si", 0.2996, 0.9391, 0.9052], ["Er", 0.589, 0.683, 0.7476], ["O", 0.0094, 0.2902, 0.953], ["Er", 0.2998, 0.7809, 0.8074], ["O", 0.7675, 0.9911, 0.9515], ["O", 0.163, 0.9854, 0.8973], ["O", 0.2421, 0.3121, 0.4855], ["O", 0.622, 0.6285, 0.9882], ["O", 0.8208, 0.2987, 0.9049], ["O", 0.4426, 0.4926, 0.6309], ["Er", 0.7364, 0.8381, 0.6271], ["O", 0.2153, 0.4178, 0.5668], ["O", 0.7747, 0.7912, 0.4849], ["O", 0.3086, 0.3118, 0.8972], ["Er", 0.3428, 0.3284, 0.6116], ["Si", 0.721, 0.219, 0.7816], ["Er", 0.5358, 0.6887, 0.8881], ["Er", 0.9572, 0.9882, 0.7854], ["O", 0.1391, 0.1209, 0.9846], ["O", 0.2398, 0.1555, 0.8238], ["O", 0.3926, 0.8924, 0.56], ["O", 0.5651, 0.9761, 0.4897], ["O", 0.7279, 0.2741, 0.6411], ["O", 0.9641, 0.3841, 0.57], ["Si", 0.3695, 0.4073, 0.9309], ["Er", 0.9647, 0.7098, 0.5102], ["O", 0.7861, 0.3243, 0.812], ["O", 0.6174, 0.6819, 0.6462], ["O", 0.4517, 0.5186, 0.9114], ["O", 0.3879, 0.8533, 0.4588], ["O", 0.7715, 0.7069, 0.9], ["O", 0.3833, 0.6477, 0.5469], ["Er", 0.2721, 0.5231, 0.5073], ["O", 0.2564, 0.4671, 0.9579], ["O", 0.7192, 0.3757, 0.5644], ["O", 0.6131, 0.1355, 0.9884], ["O", 0.1969, 0.6441, 0.6604], ["Er", 0.6945, 0.1207, 0.6853], ["O", 0.8354, 0.8262, 0.8114], ["Si", 0.7223, 0.4603, 0.8192], ["O", 0.8339, 0.5643, 0.8173], ["Er", 0.5914, 0.9563, 0.7997], ["O", 0.6044, 0.493, 0.6975], ["O", 0.9129, 0.5138, 0.9328], ["O", 0.2549, 0.1137, 0.7383], ["Er", 0.5125, 0.0303, 0.5856], ["O", 0.6094, 0.6399, 0.4576], ["O", 0.1124, 0.1334, 0.4608], ["Er", 0.0728, 0.4893, 0.6239], ["Si", 0.9065, 0.6546, 0.9134], ["O", 0.3119, 0.9449, 0.9598], ["O", 0.9904, 0.485, 0.6944], ["O", 0.3101, 0.419, 0.7312], ["Er", 0.0892, 0.2786, 0.5319], ["O", 0.6855, 0.4227, 0.9538], ["O", 0.5779, 0.2011, 0.7977], ["O", 0.3455, 0.8282, 0.6602], ["O", 0.5282, 0.8132, 0.9471], ["Er", 0.4167, 0.999, 0.6958], ["Er", 0.5165, 0.7785, 0.5217], ["Er", 0.2878, 0.7593, 0.5922], ["O", 0.1355, 0.3801, 0.784], ["O", 0.8949, 0.3548, 0.4596], ["Er", 0.4245, 0.2253, 0.85], ["O", 0.568, 0.8826, 0.7358], ["Er", 0.8423, 0.9063, 0.8863], ["Si", 0.5262, 0.5736, 0.6614], ["O", 0.009, 0.676, 0.7799], ["O", 0.1483, 0.1459, 0.5778], ["O", 0.0554, 0.5136, 0.487], ["O", 0.7228, 0.2824, 0.7335]]}, "structure_after_r2scan": {"lattice_angstrom": [[10.88, 0.0, 0.0], [0.0, 10.88, 0.0], [0.0, 0.0, 30.998]], "sites_fractional": [["Si", 0.011, 0.0251, 0.4426], ["Si", 0.2169, 0.234, 0.4404], ["Si", 0.9792, 0.4633, 0.4418], ["Si", 0.262, 0.7661, 0.4384], ["Si", 0.4852, 0.9603, 0.4431], ["Si", 0.7765, 0.2523, 0.4411], ["Si", 0.5125, 0.5266, 0.4377], ["Si", 0.7231, 0.7271, 0.4395], ["Si", 0.1205, 0.3714, 0.3931], ["Si", 0.3749, 0.1206, 0.4034], ["Si", 0.1239, 0.8835, 0.3983], ["Si", 0.3723, 0.6285, 0.3925], ["Si", 0.6293, 0.3739, 0.4009], ["Si", 0.8786, 0.1244, 0.3928], ["Si", 0.6245, 0.8712, 0.3938], ["Si", 0.8719, 0.6157, 0.3993], ["Si", 0.9989, 0.2485, 0.3487], ["Si", 0.2518, 0.0028, 0.353], ["Si", 0.9987, 0.7494, 0.3546], ["Si", 0.2485, 0.499, 0.3508], ["Si", 0.4997, 0.249, 0.3557], ["Si", 0.75, 0.9992, 0.351], ["Si", 0.4992, 0.7502, 0.3492], ["Si", 0.7479, 0.4955, 0.3524], ["Si", 0.125, 0.125, 0.3071], ["Si", 0.375, 0.375, 0.3071], ["Si", 0.125, 0.625, 0.3071], ["Si", 0.375, 0.875, 0.3071], ["Si", 0.625, 0.125, 0.3071], ["Si", 0.875, 0.375, 0.3071], ["Si", 0.625, 0.625, 0.3071], ["Si", 0.875, 0.875, 0.3071], ["Si", 0.0, 0.0, 0.2632], ["Si", 0.25, 0.25, 0.2632], ["Si", 0.0, 0.5, 0.2632], ["Si", 0.25, 0.75, 0.2632], ["Si", 0.5, 0.0, 0.2632], ["Si", 0.75, 0.25, 0.2632], ["Si", 0.5, 0.5, 0.2632], ["Si", 0.75, 0.75, 0.2632], ["Si", 0.125, 0.375, 0.2194], ["Si", 0.375, 0.125, 0.2194], ["Si", 0.125, 0.875, 0.2194], ["Si", 0.375, 0.625, 0.2194], ["Si", 0.625, 0.375, 0.2194], ["Si", 0.875, 0.125, 0.2194], ["Si", 0.625, 0.875, 0.2194], ["Si", 0.875, 0.625, 0.2194], ["Si", 0.0, 0.25, 0.1755], ["Si", 0.25, 0.0, 0.1755], ["Si", 0.0, 0.75, 0.1755], ["Si", 0.25, 0.5, 0.1755], ["Si", 0.5, 0.25, 0.1755], ["Si", 0.75, 0.0, 0.1755], ["Si", 0.5, 0.75, 0.1755], ["Si", 0.75, 0.5, 0.1755], ["Si", 0.125, 0.125, 0.1316], ["Si", 0.375, 0.375, 0.1316], ["Si", 0.125, 0.625, 0.1316], ["Si", 0.375, 0.875, 0.1316], ["Si", 0.625, 0.125, 0.1316], ["Si", 0.875, 0.375, 0.1316], ["Si", 0.625, 0.625, 0.1316], ["Si", 0.875, 0.875, 0.1316], ["Si", 0.9978, 0.0007, 0.0855], ["Si", 0.255, 0.2468, 0.0888], ["Si", 0.9962, 0.4981, 0.0872], ["Si", 0.2502, 0.7541, 0.0853], ["Si", 0.5025, 0.9961, 0.0871], ["Si", 0.7527, 0.2516, 0.0873], ["Si", 0.4933, 0.5066, 0.0872], ["Si", 0.7533, 0.7466, 0.0855], ["Si", 0.1343, 0.3774, 0.0472], ["Si", 0.3727, 0.1164, 0.0438], ["Si", 0.1211, 0.8761, 0.0396], ["Si", 0.3823, 0.6395, 0.0385], ["Si", 0.6164, 0.3729, 0.0468], ["Si", 0.8815, 0.1361, 0.0401], ["Si", 0.6373, 0.883, 0.0412], ["Si", 0.866, 0.6104, 0.039], ["Si", 0.0426, 0.2352, 0.0014], ["Si", 0.2358, 0.0158, 0.9959], ["Si", 0.0145, 0.722, 0.0002], ["Si", 0.2293, 0.5246, 0.0032], ["Si", 0.509, 0.2341, 0.0038], ["Si", 0.7363, 0.0349, 0.9964], ["Si", 0.5355, 0.7476, 0.9942], ["Si", 0.7039, 0.5032, 0.9961], ["O", 0.6364, 0.86, 0.5656], ["O", 0.8436, 0.9864, 0.6629], ["O", 0.5007, 0.1647, 0.7058], ["Si", 0.1739, 0.0365, 0.6135], ["O", 0.2534, 0.5699, 0.8043], ["Si", 0.9506, 0.3817, 0.9172], ["O", 0.9661, 0.1279, 0.7228], ["O", 0.0108, 0.8978, 0.7152], ["Si", 0.0133, 0.7886, 0.6005], ["O", 0.4121, 0.0505, 0.8825], ["Si", 0.305, 0.6974, 0.6919], ["O", 0.6968, 0.1032, 0.5703], ["O", 0.9518, 0.0632, 0.8438], ["O", 0.0174, 0.6734, 0.8742], ["O", 0.5113, 0.7668, 0.7995], ["O", 0.432, 0.4789, 0.4769], ["O", 0.9436, 0.974, 0.485], ["Si", 0.2581, 0.05, 0.7763], ["O", 0.5159, 0.2338, 0.5957], ["Er", 0.7557, 0.987, 0.5138], ["Si", 0.8368, 0.4467, 0.5727], ["Si", 0.8733, 0.6917, 0.7888], ["Er", 0.5681, 0.0103, 0.9215], ["Er", 0.1348, 0.2851, 0.7097], ["O", 0.6317, 0.4965, 0.7784], ["O", 0.5967, 0.2404, 0.8953], ["O", 0.154, 0.9517, 0.791], ["O", 0.3155, 0.0481, 0.63], ["Er", 0.5048, 0.339, 0.7393], ["Er", 0.7947, 0.3961, 0.6799], ["O", 0.8324, 0.562, 0.5406], ["O", 0.0846, 0.6718, 0.5768], ["O", 0.5813, 0.9735, 0.6471], ["O", 0.8496, 0.4929, 0.6228], ["O", 0.0427, 0.3791, 0.8766], ["Si", 0.6903, 0.3504, 0.9041], ["O", 0.1243, 0.6245, 0.9898], ["O", 0.7646, 0.0733, 0.7784], ["O", 0.4349, 0.6223, 0.7047], ["O", 0.0788, 0.0714, 0.653], ["O", 0.4426, 0.3053, 0.9641], ["Er", 0.1067, 0.1924, 0.8534], ["O", 0.1313, 0.8879, 0.6045], ["O", 0.2933, 0.848, 0.8699], ["O", 0.9598, 0.759, 0.9521], ["O", 0.659, 0.9512, 0.8649], ["O", 0.7393, 0.1605, 0.4791], ["Si", 0.668, 0.2345, 0.5934], ["Er", 0.068, 0.5321, 0.8297], ["O", 0.8063, 0.6868, 0.7424], ["O", 0.1907, 0.7044, 0.4785], ["Si", 0.275, 0.4313, 0.7831], ["O", 0.9535, 0.7458, 0.6457], ["O", 0.3846, 0.9668, 0.7734], ["Si", 0.9746, 0.0187, 0.6862], ["O", 0.2035, 0.3393, 0.6484], ["O", 0.6745, 0.4631, 0.8661], ["O", 0.9016, 0.8317, 0.5696], ["Er", 0.0392, 0.7049, 0.7086], ["O", 0.4018, 0.3764, 0.8024], ["O", 0.2355, 0.7416, 0.7349], ["Si", 0.2864, 0.9735, 0.8975], ["Er", 0.6075, 0.7134, 0.7396], ["O", 0.0031, 0.3075, 0.9578], ["Er", 0.3047, 0.7823, 0.8042], ["O", 0.7673, 0.9915, 0.9466], ["O", 0.1664, 0.0561, 0.8938], ["O", 0.2376, 0.3135, 0.4842], ["O", 0.6271, 0.6284, 0.9794], ["O", 0.8311, 0.3039, 0.9012], ["O", 0.439, 0.5376, 0.6248], ["Er", 0.7328, 0.8365, 0.6255], ["O", 0.2157, 0.4132, 0.5648], ["O", 0.7812, 0.7831, 0.4839], ["O", 0.3137, 0.323, 0.8915], ["Er", 0.359, 0.3602, 0.6083], ["Si", 0.7201, 0.2145, 0.7813], ["Er", 0.5903, 0.6516, 0.9015], ["Er", 0.9547, 0.985, 0.7802], ["O", 0.1367, 0.1266, 0.9853], ["O", 0.2698, 0.1528, 0.8141], ["O", 0.3847, 0.8782, 0.5623], ["O", 0.5588, 0.9654, 0.4892], ["O", 0.7273, 0.2388, 0.6426], ["O", 0.9668, 0.3692, 0.5699], ["Si", 0.3732, 0.4014, 0.9301], ["Er", 0.9491, 0.69, 0.5136], ["O", 0.7864, 0.3225, 0.8101], ["O", 0.628, 0.6861, 0.6611], ["O", 0.4652, 0.5096, 0.9142], ["O", 0.3829, 0.8493, 0.4574], ["O", 0.7851, 0.7153, 0.8985], ["O", 0.3713, 0.6407, 0.5442], ["Er", 0.2597, 0.5222, 0.5049], ["O", 0.262, 0.4619, 0.9575], ["O", 0.7183, 0.3555, 0.5679], ["O", 0.6114, 0.1282, 0.9839], ["O", 0.1962, 0.6298, 0.663], ["Er", 0.685, 0.0872, 0.6926], ["O", 0.8537, 0.8244, 0.8123], ["Si", 0.7272, 0.4614, 0.8152], ["O", 0.8428, 0.5613, 0.8163], ["Er", 0.579, 0.9626, 0.7976], ["O", 0.5955, 0.4554, 0.6861], ["O", 0.915, 0.522, 0.9304], ["O", 0.2428, 0.1091, 0.7286], ["Er", 0.5035, 0.0184, 0.5861], ["O", 0.6036, 0.6417, 0.4569], ["O", 0.1086, 0.1364, 0.4596], ["Er", 0.0705, 0.4747, 0.624], ["Si", 0.9211, 0.6636, 0.9127], ["O", 0.3062, 0.9635, 0.9521], ["O", 0.9941, 0.4259, 0.6906], ["O", 0.2982, 0.4037, 0.7317], ["Er", 0.0999, 0.2682, 0.5334], ["O", 0.6919, 0.4247, 0.9504], ["O", 0.5765, 0.197, 0.7965], ["O", 0.3542, 0.8092, 0.6624], ["O", 0.5249, 0.8068, 0.9448], ["Er", 0.402, 0.9995, 0.6929], ["Er", 0.5017, 0.7744, 0.5214], ["Er", 0.2912, 0.7376, 0.5952], ["O", 0.1403, 0.3647, 0.7926], ["O", 0.884, 0.3529, 0.4572], ["Er", 0.4345, 0.2324, 0.849], ["O", 0.6124, 0.9098, 0.7322], ["Er", 0.8441, 0.9255, 0.8802], ["Si", 0.5299, 0.5736, 0.6636], ["O", 0.018, 0.6688, 0.7788], ["O", 0.1519, 0.1216, 0.5722], ["O", 0.0431, 0.5132, 0.4862], ["O", 0.7169, 0.2701, 0.7325]]}, "definitions": "The barrier for holes is the channel's valence edge less the insulator's, and that for electrons is the insulator's conduction edge less the channel's. By our own rule, the glass's valence edge passes over one filled level for every 20 anions, which in oxides usually puts it 0.2 to 0.7 eV under the highest, and with nitrogen can put it further. Its conduction edge passes over up to as many empty levels that are spread over fewer than ten atoms.", "run_times": ["r²SCAN and HSE06 on the channel's crystal in our DFT code (8 atoms): 26 s on 16 vCPUs (Intel Xeon).", "melt, quench and vibrations of the glass with PET-MAD, 6 runs (108 atoms): 852 to 1,133 s each on 4 vCPUs (Intel Xeon).", "r²SCAN relaxation of the glass in our DFT code, 6 runs (108 atoms): 168 to 344 s each on 16 vCPUs (AMD EPYC).", "levels of the glass in our DFT code, once with HSE06 and twice with dielectric-dependent PBE0, 6 runs (108 atoms): 267 to 700 s each on 16 vCPUs (AMD EPYC, Intel Xeon).", "melt and quench of the insulator on the channel with PET-MAD, 10 runs (220 atoms): 887 to 1,510 s each on 16 vCPUs (AMD EPYC, Intel Xeon).", "r²SCAN relaxation of the stack in our DFT code, 10 runs (220 atoms): 114 to 367 s each on 16 vCPUs (AMD EPYC, Intel Xeon)."]}